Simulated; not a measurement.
{"formula": "Al10Si2O19", "space_group": "Pm", "property": "piezoelectric response", "method": {"name": "r²SCAN, from the Berry phases and stresses of strained cells, the Born charges and the vibrations at Γ, at 0 K", "program": "dft", "known_error": "In our tests of r²SCAN on three crystals like wurtzite, d₃₃ was 2 to 20% from the measured one, and a soft crystal's coefficients, or those whose electrons' and atoms' parts largely cancel, can be much further off."}, "notes": ["The coefficients are the independent ones of one domain, in Voigt's notation, with x along a and y in the plane of a and b. e is for a held strain, and d for a free crystal. Both change sign in the inverted crystal.", "The remaining notes are on the crystal's structure and ground state.", "The gap in r²SCAN is typically 20 to 30% too narrow, by our tests."], "caution": "The crystal's structure or ground state is in some doubt; see the notes after the results.", "values": {"largest_longitudinal_e_C_per_m2": 0.39, "largest_longitudinal_d_pC_per_N": 4.1, "largest_shear_d_pC_per_N": 4.6, "size_of_hydrostatic_d_pC_per_N": 2.1, "largest_longitudinal_g_mV_m_per_N": 74.8, "largest_thickness_coupling_k2_percent": 2.0, "largest_shear_thickness_coupling_k2_percent": 2.1, "largest_clamped_film_e31f_C_per_m2": 0.37, "largest_harvesting_figure_GPa": 2.5, "e_C_per_m2": {"e11": 0.01, "e12": -0.02, "e13": 0.03, "e15": -0.02, "e24": 0.21, "e26": -0.06, "e31": -0.08, "e32": 0.06, "e33": -0.39, "e35": 0.02}, "d_pC_per_N": {"d11": -0.1, "d12": -0.1, "d13": 0.4, "d15": -0.4, "d24": 2.5, "d26": -1.2, "d31": 0.9, "d32": 1.0, "d33": -4.0, "d35": 1.4}, "elastic_constants_GPa": {"C11": 205, "C12": 61.8, "C13": 83.0, "C22": 386, "C23": 96.7, "C33": 147, "C44": 84.5, "C55": 68.5, "C66": 58.9, "C15": 9.4, "C25": 12.4, "C35": 23.8, "C46": 6.2}}, "structure": {"cell": {"a": 7.446, "b": 2.896, "c": 16.071, "beta": 90.77}, "sites": [["Al", "1a", 0, 0, 0], ["Al", "1a", 0.0021, 0, 0.4744], ["Al", "1a", 0.0975, 0, 0.2963], ["Al", "1a", 0.1961, 0, 0.7312], ["Al", "1a", 0.5888, 0, 0.0204], ["Al", "1a", 0.6997, 0, 0.3159], ["Al", "1b", 0.3169, 0.5, 0.8974], ["Al", "1b", 0.3697, 0.5, 0.4115], ["Al", "1b", 0.8456, 0.5, 0.1585], ["Al", "1b", 0.8623, 0.5, 0.6374], ["Si", "1a", 0.4932, 0, 0.5828], ["Si", "1a", 0.693, 0, 0.8464], ["O", "1a", 0.1811, 0, 0.9324], ["O", "1a", 0.2323, 0, 0.4566], ["O", "1a", 0.347, 0, 0.6514], ["O", "1a", 0.4783, 0, 0.858], ["O", "1a", 0.5186, 0, 0.3842], ["O", "1a", 0.6947, 0, 0.6243], ["O", "1a", 0.7127, 0, 0.1102], ["O", "1a", 0.78, 0, 0.9413], ["O", "1a", 0.9135, 0, 0.3719], ["O", "1a", 0.986, 0, 0.6801], ["O", "1a", 0.9796, 0, 0.2033], ["O", "1b", 0.213, 0.5, 0.7909], ["O", "1b", 0.2241, 0.5, 0.3146], ["O", "1b", 0.469, 0.5, 0.9965], ["O", "1b", 0.4888, 0.5, 0.5296], ["O", "1b", 0.6991, 0.5, 0.2562], ["O", "1b", 0.7496, 0.5, 0.8023], ["O", "1b", 0.9376, 0.5, 0.5295], ["O", "1b", 0.9916, 0.5, 0.0575]], "relaxed_in": "r²SCAN", "starting_structure": "a calculated one from the Materials Project"}, "ground_state": {"method": "r²SCAN", "program": "dft", "energy_above_hull_meV_per_atom": 75, "magnetic_order": "none"}, "notes_on_the_results": {"notes": ["The longitudinal e is largest in size along (x, y, z) = (−0.08, 0.00, 1.00), at −0.39 C/m². Of that, +0.02 comes from the electrons with the atoms held, and −0.41 from the atoms' shifts.", "A plate's most nearly longitudinal thickness vibration has a coupling k² of up to 2.0%, with the plate's normal along (x, y, z) = (−0.20, 0.00, 0.98). Along it, the static permittivity with the cell held is 6.0, and the stiffness against stretching is 134 GPa. A shear thickness vibration's k² is up to 2.1%, with the normal along (x, y, z) = (−0.15, 0.41, 0.90). Its motion is along (x, y, z) = (−0.07, −0.70, 0.71), with an e of 0.28 C/m² in size and a stiffness at zero field of 64.7 GPa. The static permittivity along that normal is 6.1.", "In a film that its substrate holds in the plane, the transverse coefficient e₃₁,f, which is the charge on its faces for a stretch in the plane, is up to 0.37 C/m² in size, with the film's normal along (x, y, z) = (−0.16, 0.75, 0.64). With that normal, e₃₁,f is −0.37 C/m² for a stretch along (x, y, z) = (−0.09, −0.66, 0.75), against −0.03 for one across that. Of the −0.37, −0.01 comes from the electrons with the atoms held, and −0.36 from the atoms' shifts. The harvesting figure e₃₁,f²/ε is up to 2.5 GPa, with the normal along (x, y, z) = (−0.18, 0.75, 0.64), where the film's relative permittivity is 6.3.", "In size, the largest longitudinal d is 4.1 pC/N, along (x, y, z) = (−0.13, 0.00, 0.99). The largest voltage coefficient g of a plate with electrodes on its faces, which is d over the free crystal's permittivity, both along its normal, is 74.8 mV m/N, along (x, y, z) = (−0.16, 0.00, 0.99). The largest shear coefficient of any cut is 4.6 pC/N in size, with the field along (x, y, z) = (−0.25, 0.52, 0.82), and the shear in a plane that contains the field. The hydrostatic coefficient, which is the polarisation that an equal pressure on all sides gives, is 2.1 pC/N in size.", "The remaining notes are on the crystal's structure and ground state.", "Learned potentials relaxed some other structures of this formula and put them higher, and DFT didn't calculate them, so one may still be lower."]}, "run_times": {"this_property": ["r²SCAN DFPT Γ-point phonons, permittivity and Born charges with their ground state (31 atoms, 30 k-points, further k-points of its own for the field's response): 85 s on 16 vCPUs (AMD EPYC).", "r²SCAN single point with Berry-phase polarisation, 9 runs (31 atoms, 72 k-points): 13 to 21 s each on 16 vCPUs (AMD EPYC), summing to 2.5 min.", "Together these used 63 vCPU-minutes."]}}